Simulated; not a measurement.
{"formula": "Sr2InTaO6", "space_group": "P2_1/c", "property": "electric field gradients and quadrupole couplings", "method": {"name": "r²SCAN", "program": "dft", "known_error": "In our tests on 74 crystals, 83 quadrupole couplings of various elements lay typically 10% from the measured ones, and within 25% four times in five, though small ones can be far off."}, "notes": ["The gradients are for atoms at rest. Vzz is the tensor's principal value of largest size. A coupling is the size of eQVzz/h, for the isotope's tabulated quadrupole moment Q (Stone, IAEA, INDC(NDS)-0833, 2021). A site's number counts its element's sites in the structure's order.", "Spin–orbit coupling is left out, which can move the gradients at and beside In and Ta. In our tests it moved some heavy elements' by next to nothing, and Bi's in Bi₂Se₃ by over half.", "The remaining notes are on the crystal's structure and ground state.", "In a wide-gap oxide of Ti, V, Nb, Ta, Mo or W, the gap in r²SCAN is typically 0 to 15% below the measured edge of absorption, by our tests."], "structure": {"cell": {"a": 5.734, "b": 5.766, "c": 9.934, "beta": 125.18}, "sites": [["Sr", "4e", 0.2554, 0.0295, 0.7496], ["In", "2a", 0, 0, 0], ["Ta", "2d", 0.5, 0, 0.5], ["O", "4e", 0.1918, 0.016, 0.2606], ["O", "4e", 0.2613, 0.7059, 0.0349], ["O", "4e", 0.333, 0.2259, 0.0372]], "relaxed_in": "r²SCAN", "starting_structure": "a measured one from the Crystallography Open Database"}, "values": {"sites": {"Sr": {"Vzz_1e21_V_per_m2": -4.33, "asymmetry": 0.61, "isotope": "87Sr", "quadrupole_coupling_size_MHz": 31.9, "highest_NQR_line_MHz": 5.15}, "In": {"Vzz_1e21_V_per_m2": 0.9, "asymmetry": 0.3, "Vzz_axis": "at 62° to its shortest bond (to O)", "isotope": "115In", "quadrupole_coupling_size_MHz": 16.9, "highest_NQR_line_MHz": 2.79}, "Ta": {"Vzz_1e21_V_per_m2": 2.09, "asymmetry": 0.56, "isotope": "181Ta", "quadrupole_coupling_size_MHz": 160, "highest_NQR_line_MHz": 33.1}, "O1": {"Vzz_1e21_V_per_m2": 3.63, "asymmetry": 0.22, "isotope": "17O", "quadrupole_coupling_size_MHz": 2.24, "highest_NQR_line_MHz": 0.667}, "O2": {"Vzz_1e21_V_per_m2": 3.51, "asymmetry": 0.33, "isotope": "17O", "quadrupole_coupling_size_MHz": 2.17, "highest_NQR_line_MHz": 0.637}, "O3": {"Vzz_1e21_V_per_m2": 3.59, "asymmetry": 0.35, "isotope": "17O", "quadrupole_coupling_size_MHz": 2.22, "highest_NQR_line_MHz": 0.651}}}, "ground_state": {"method": "r²SCAN", "program": "dft", "energy_above_hull_meV_per_atom": 0, "magnetic_order": "none"}, "notes_on_the_results": {"notes": ["By Löwdin's projections, In's p orbital along the axis of Vzz holds 0.41 electrons, and the two across it 0.42 each on average. These counts move charge from anions to cations, so they compare only between sites with like neighbours, and to about 0.03 electron. So small an imbalance says little about the gradient."]}, "run_times": {"this_property": ["r²SCAN single point with electric field gradients (20 atoms, 150 k-points): 9 s on 16 vCPUs (Intel Xeon).", "r²SCAN single point (20 atoms, 150 k-points): 31 s on 16 vCPUs (Intel Xeon).", "Together these used 11 vCPU-minutes."]}}